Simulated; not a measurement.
{"material": "amorphous SiO₂/largely crystalline HfO₂ with an oxide layer of 75% Li and 25% Sr", "family": "dipole layers between amorphous silica and largely crystalline hafnia", "design": {"dopant": "Sr", "codopant": "Li", "share": 75}, "added_cations_1e14_per_cm2": {"Li": 5.44, "Sr": 1.81}, "method": "Learned potentials made this structure. NEP89 quenched the two films, and PET-MAD relaxed them, and then, with every mass set to 25 u, melted the middle of the stack at 5000 K, held it at 3200 K for 4.5 ps, cooled it to 1400 K in 9 ps and then to 100 K, and relaxed it. r²SCAN at 500 eV (PAW, Γ point, dipole correction) then relaxed it for up to 12 steps, towards 0.12 eV/Å. Atoms tagged 0 stayed where the potentials put them, and those tagged 2 moved as one body. The undoped stacks' and crystalline oxides' values were calculated beforehand in the DFT code, with the same PAW files. A threshold shift is the vacuum step of a blank, which is the same stack with a layer of HfO₂, less this stack's.", "check_against_measurements": "This method missed its check: for six elements, differences between mean shifts were 0.32 V off, where 0.25 was allowed and predicting no change gives 0.44. That supports a large change's direction, and not its size. The other quantities are unchecked. No measured shift was compared for Li. Measured with Sr alone, in other stacks: the most negative of five caps of unknown dose (Kirsch et al., Applied Physics Letters, 2008), whose shifts were 0.25 to 0.6 V in size (Sivasubramani et al., VLSI Symposium 2007).", "limits": "There is no silicon channel, gate metal or fixed charge, and the layer was put at the interface by hand. The potentials have no explicit long-range electrostatics. PET-MAD's energies favour large dipoles more than r²SCAN's do, so it probably exaggerates differences between layers. The slab's free faces can set its gap. The melt's height is fixed by an assumed volume for each oxide, which the added thickness mostly repeats.", "note": "This is one small glass. Its step scatters from glass to glass by 0.6 to 1.2 V, depending on the layer, so only the mean of many is a prediction. A state's shares are as the DFT code divides it among the atoms, and another division would give other shares.", "zero_of_the_shifts": "The blank only adds HfO₂ to HfO₂, which should shift nothing, yet its vacuum step lies 0.26 ± 0.05 V from that of the stack with no layer, for an unknown cause. So the zero of these shifts is unsure by about that much, and those from the blank were mostly more negative than the measured ones.", "threshold_shift_of_all_cells_V": {"mean": -1.035, "standard_error": 0.076, "cells": 128, "mean_from_the_stack_with_no_layer": -0.77}, "r2SCAN": {"vacuum_step_hafnia_less_silica_eV": 0.499, "slab_gap_eV": 3.665, "highest_filled_state_shares": {"O": 0.92, "Si": 0.0, "Hf": 0.04, "Sr": 0.01, "Li": 0.03}, "lowest_empty_state_shares": {"O": 0.66, "Si": 0.29, "Hf": 0.01, "Sr": 0.0, "Li": 0.05}, "threshold_shift_V": -1.526, "largest_force_left_eV_per_angstrom": 0.068, "dopants": {"Li": {"effective_coordination_number": 2.54, "oxygen_bond_angstrom": 1.918, "share_of_its_oxygens_on_Si": 0.38, "share_of_its_oxygens_on_Hf": 0.62}, "Sr": {"effective_coordination_number": 5.52, "oxygen_bond_angstrom": 2.559, "share_of_its_oxygens_on_Si": 0.45, "share_of_its_oxygens_on_Hf": 0.82}}, "Si_O_Si_bridges": 43, "oxygens_on_one_Si": 10, "O_O_bonds": 0}, "structure_from_the_learned_potentials": {"cell_angstrom": [10.5, 10.5, 28.0], "elements": "O Si O Si O O O O O O Si O Si O O O O Si O Si O O O Si O O Si O O O O Si Si Si O O Si O Si O O O O O O O Si Si Si O Si O Si Si O Si O O O O Si O Si Si O O O O O O Si O O Hf O O O O O O O Hf O O Hf O O Hf Hf Hf Hf O O O O O Hf O O O O O Hf O Hf Hf Hf O Hf O Hf Hf O O O Hf O Hf Hf O O O O Hf O O O O O O Hf O O Hf O O Hf O O Hf Hf O O O Sr O Li O O Li Li Li Sr Li O Li O", "tags": "1000110001011011010110111001100111110001110011100010011110000100000001001121121222111222111222112121122121211221121121122122122221122211211222111111111111111", "positions_angstrom": [[1.632, 3.294, 10.26], [8.499, 0.38, 6.556], [6.005, 5.307, 8.149], [9.253, 5.872, 7.092], [6.358, 1.863, 12.168], [6.917, 3.505, 10.024], [2.183, 1.842, 8.337], [8.112, 10.235, 8.0], [0.698, 2.908, 6.417], [6.148, 8.893, 9.281], [9.8, 2.844, 7.264], [9.485, 5.552, 10.699], [0.94, 2.013, 9.533], [5.594, 0.103, 7.53], [2.78, 2.626, 12.623], [4.268, 0.62, 10.927], [1.512, 9.627, 8.006], [6.352, 8.148, 10.714], [10.091, 1.973, 8.6], [9.244, 7.01, 10.012], [4.507, 4.438, 9.934], [7.318, 10.379, 5.544], [6.663, 0.88, 9.923], [4.715, 5.313, 11.317], [6.245, 9.47, 11.754], [7.854, 5.862, 6.259], [1.434, 7.113, 6.242], [1.385, 9.718, 12.049], [3.205, 5.074, 11.91], [1.994, 0.681, 5.977], [9.397, 4.352, 7.63], [9.476, 8.182, 16.5], [0.054, 0.235, 12.143], [2.112, 3.776, 11.773], [9.332, 5.601, 13.462], [5.287, 6.892, 11.126], [5.011, 2.874, 6.342], [5.503, 6.865, 6.041], [4.252, 7.87, 6.049], [7.853, 7.548, 10.682], [2.574, 8.366, 10.013], [0.278, 1.341, 13.283], [9.069, 6.907, 8.355], [4.816, 9.271, 5.333], [0.006, 7.957, 10.422], [1.807, 7.309, 12.424], [6.931, 3.329, 11.655], [2.5, 8.381, 8.398], [2.096, 2.129, 6.733], [8.59, 2.023, 6.534], [1.417, 8.245, 11.224], [5.71, 4.23, 5.76], [5.738, 3.947, 9.025], [9.596, 4.779, 12.128], [8.487, 3.546, 12.086], [5.807, 0.556, 11.296], [0.67, 4.332, 12.349], [1.685, 7.072, 7.862], [0.053, 6.23, 6.124], [9.991, 10.393, 6.25], [1.025, 9.971, 6.476], [5.883, 4.509, 12.175], [6.66, 10.376, 8.712], [6.28, 5.552, 6.548], [3.852, 8.416, 7.516], [5.303, 1.534, 5.46], [3.381, 3.003, 6.307], [5.571, 2.79, 7.886], [1.128, 8.597, 5.647], [0.473, 0.986, 10.682], [5.718, 0.02, 5.907], [2.946, 6.941, 5.556], [4.877, 2.493, 18.408], [4.805, 9.332, 16.14], [6.431, 9.283, 20.847], [2.792, 5.241, 16.678], [8.236, 7.262, 17.191], [6.428, 4.036, 20.848], [8.108, 5.409, 19.057], [8.181, 3.71, 22.659], [8.181, 8.962, 22.66], [4.679, 5.151, 21.142], [3.242, 10.318, 16.854], [1.243, 0.285, 18.951], [9.986, 1.094, 18.365], [9.929, 9.284, 20.843], [1.187, 1.268, 22.607], [8.179, 10.399, 21.134], [9.875, 2.253, 14.813], [7.905, 9.514, 14.119], [6.838, 2.226, 15.68], [9.933, 1.31, 20.652], [4.681, 1.268, 22.606], [2.927, 4.037, 20.849], [5.018, 3.078, 15.484], [7.574, 2.432, 17.518], [4.681, 10.398, 21.134], [10.04, 7.215, 15.326], [1.178, 3.708, 22.667], [9.77, 5.18, 16.935], [8.044, 1.112, 14.502], [6.43, 6.56, 20.657], [2.929, 7.814, 22.238], [5.278, 7.955, 17.556], [2.929, 2.561, 22.234], [4.417, 4.07, 17.2], [9.93, 2.564, 22.235], [8.884, 9.502, 15.859], [8.407, 5.84, 15.26], [1.175, 8.961, 22.661], [1.18, 5.149, 21.141], [9.822, 6.395, 18.557], [2.618, 2.764, 17.444], [2.932, 1.314, 20.646], [6.056, 0.523, 16.644], [1.088, 4.062, 17.22], [4.676, 3.708, 22.662], [6.388, 6.433, 18.251], [3.119, 1.054, 18.389], [9.933, 4.033, 20.848], [8.173, 1.271, 22.604], [1.084, 5.477, 18.893], [1.186, 6.521, 22.61], [1.178, 10.4, 21.133], [8.227, 0.184, 18.99], [2.934, 6.564, 20.654], [2.928, 9.289, 20.852], [9.929, 6.56, 20.657], [8.182, 6.52, 22.612], [7.443, 7.407, 14.406], [6.406, 1.107, 18.538], [6.428, 1.311, 20.648], [4.681, 8.958, 22.66], [6.431, 7.812, 22.239], [0.728, 3.685, 15.267], [5.988, 9.644, 14.465], [9.93, 7.816, 22.236], [10.26, 1.238, 16.4], [4.742, 5.386, 18.863], [6.428, 2.563, 22.232], [8.182, 5.15, 21.139], [4.68, 6.518, 22.616], [8.26, 3.676, 15.11], [4.734, 10.472, 19.071], [2.889, 7.238, 18.279], [0.031, 8.146, 17.752], [3.894, 1.105, 9.159], [9.202, 9.919, 12.459], [3.807, 8.135, 14.913], [2.766, 0.893, 11.961], [5.545, 7.757, 14.041], [3.742, 2.759, 14.172], [1.427, 5.955, 14.343], [8.628, 3.871, 17.918], [10.344, 2.992, 18.418], [2.672, 8.602, 13.57], [6.298, 5.201, 16.724]]}, "structure_after_r2SCAN": {"cell_angstrom": [10.5, 10.5, 28.0], "elements": "O Si O Si O O O O O O Si O Si O O O O Si O Si O O O Si O O Si O O O O Si Si Si O O Si O Si O O O O O O O Si Si Si O Si O Si Si O Si O O O O Si O Si Si O O O O O O Si O O Hf O O O O O O O Hf O O Hf O O Hf Hf Hf Hf O O O O O Hf O O O O O Hf O Hf Hf Hf O Hf O Hf Hf O O O Hf O Hf Hf O O O O Hf O O O O O O Hf O O Hf O O Hf O O Hf Hf O O O Sr O Li O O Li Li Li Sr Li O Li O", "tags": "1000110001011011010110111001100111110001110011100010011110000100000001001121121222111222111222112121122121211221121121122122122221122211211222111111111111111", "positions_angstrom": [[1.622, 3.366, 10.238], [8.499, 0.38, 6.556], [6.005, 5.307, 8.149], [9.253, 5.872, 7.092], [6.388, 1.904, 12.124], [6.945, 3.519, 9.991], [2.183, 1.842, 8.337], [8.112, 10.235, 8.0], [0.698, 2.908, 6.417], [6.176, 8.883, 9.252], [9.8, 2.844, 7.264], [9.511, 5.545, 10.581], [0.959, 2.071, 9.516], [5.594, 0.103, 7.53], [2.761, 2.735, 12.638], [4.236, 0.628, 11.023], [1.512, 9.627, 8.006], [6.379, 8.152, 10.691], [10.091, 1.973, 8.6], [9.264, 7.032, 9.994], [4.507, 4.425, 9.926], [7.318, 10.379, 5.544], [6.573, 0.898, 9.898], [4.722, 5.337, 11.292], [6.278, 9.485, 11.708], [7.854, 5.862, 6.259], [1.434, 7.113, 6.242], [1.346, 9.74, 12.05], [3.201, 5.146, 11.844], [1.994, 0.681, 5.977], [9.397, 4.352, 7.63], [9.499, 8.562, 16.237], [0.068, 0.317, 12.071], [2.1, 3.863, 11.763], [9.285, 5.846, 13.278], [5.306, 6.905, 11.06], [5.011, 2.874, 6.342], [5.503, 6.865, 6.041], [4.252, 7.87, 6.049], [7.883, 7.564, 10.666], [2.593, 8.417, 9.999], [0.332, 1.42, 13.194], [9.069, 6.907, 8.355], [4.816, 9.271, 5.333], [0.03, 7.972, 10.408], [1.917, 7.377, 12.375], [6.957, 3.367, 11.624], [2.5, 8.381, 8.398], [2.096, 2.129, 6.733], [8.59, 2.023, 6.534], [1.436, 8.295, 11.204], [5.71, 4.23, 5.76], [5.738, 3.947, 9.025], [9.583, 4.88, 12.062], [8.511, 3.612, 12.051], [5.79, 0.577, 11.322], [0.647, 4.424, 12.314], [1.685, 7.072, 7.862], [0.053, 6.23, 6.124], [9.991, 10.393, 6.25], [1.025, 9.971, 6.476], [5.913, 4.551, 12.125], [6.66, 10.376, 8.712], [6.28, 5.552, 6.548], [3.852, 8.416, 7.516], [5.303, 1.534, 5.46], [3.381, 3.003, 6.307], [5.571, 2.79, 7.886], [1.128, 8.597, 5.647], [0.574, 0.998, 10.626], [5.718, 0.02, 5.907], [2.946, 6.941, 5.556], [4.94, 2.885, 18.191], [4.861, 9.759, 15.963], [6.534, 9.694, 20.583], [2.853, 5.604, 16.414], [8.309, 7.63, 16.982], [6.531, 4.448, 20.584], [8.227, 5.785, 18.783], [8.284, 4.122, 22.395], [8.284, 9.373, 22.396], [4.782, 5.562, 20.878], [3.315, 10.836, 16.545], [1.351, 0.661, 18.705], [10.078, 1.429, 18.157], [10.032, 9.696, 20.58], [1.29, 1.679, 22.343], [8.282, 10.811, 20.87], [9.922, 2.479, 14.634], [7.861, 9.798, 13.937], [6.869, 2.6, 15.427], [10.036, 1.721, 20.389], [4.784, 1.679, 22.342], [3.03, 4.449, 20.585], [5.033, 3.447, 15.271], [7.587, 2.857, 17.268], [4.784, 10.81, 20.871], [9.971, 7.639, 15.003], [1.281, 4.12, 22.403], [9.917, 5.597, 16.621], [8.086, 1.444, 14.288], [6.533, 6.972, 20.393], [3.032, 8.226, 21.975], [5.391, 8.359, 17.351], [3.032, 2.973, 21.97], [4.477, 4.438, 16.962], [10.033, 2.975, 21.971], [8.793, 9.863, 15.681], [8.332, 6.169, 15.098], [1.278, 9.373, 22.397], [1.283, 5.56, 20.878], [9.926, 6.785, 18.298], [2.724, 3.165, 17.202], [3.035, 1.726, 20.383], [6.14, 0.913, 16.404], [1.158, 4.407, 17.016], [4.779, 4.12, 22.399], [6.5, 6.832, 18.007], [3.217, 1.461, 18.162], [10.036, 4.445, 20.584], [8.276, 1.683, 22.34], [1.173, 5.849, 18.641], [1.289, 6.932, 22.347], [1.282, 10.812, 20.87], [8.308, 0.563, 18.734], [3.037, 6.976, 20.39], [3.031, 9.7, 20.588], [10.032, 6.971, 20.393], [8.285, 6.931, 22.348], [7.367, 7.727, 14.196], [6.498, 1.511, 18.292], [6.531, 1.722, 20.384], [4.784, 9.369, 22.396], [6.534, 8.223, 21.975], [0.844, 3.86, 15.093], [5.945, 10.043, 14.226], [10.033, 8.228, 21.972], [10.304, 1.456, 16.196], [4.852, 5.78, 18.564], [6.531, 2.974, 21.968], [8.285, 5.561, 20.875], [4.783, 6.929, 22.352], [8.343, 3.992, 14.936], [4.818, 10.855, 18.793], [3.0, 7.588, 17.978], [0.109, 8.523, 17.442], [3.852, 1.073, 9.262], [9.153, 10.106, 12.273], [3.825, 8.492, 14.848], [2.759, 0.995, 12.074], [5.492, 8.111, 13.906], [3.36, 2.898, 14.427], [1.298, 6.171, 14.275], [8.718, 4.248, 17.62], [10.388, 3.343, 18.129], [2.629, 8.781, 13.524], [6.494, 5.647, 16.406]]}, "run_times": ["melt and quench of 2 cells with the learned potential PET-MAD, 64 runs (157 atoms): 3,216 to 5,076 s each on 4 vCPUs (AMD EPYC).", "r²SCAN relaxation, 128 runs (157 atoms): 80 to 782 s each on 16 vCPUs (AMD EPYC, Intel Xeon).", "HSE06 single point, 4 runs (157 atoms): 375 to 654 s each on 16 vCPUs (AMD EPYC)."]}